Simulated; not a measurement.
{"formula": "SrOsO3", "space_group": "C2/m", "property": "altermagnetism and spin splitting", "method": {"name": "r²SCAN", "program": "dft", "known_error": "Its classing of a given order agreed with a second analysis for all 137 antiferromagnets in our tests, so it is as sure as the calculated order and structure."}, "notes": ["These values belong to the calculated collinear order, which may well not be the real one, and another order would have others.", "The values leave out spin–orbit coupling.", "The remaining notes are on the crystal's structure and ground state.", "The magnetic orders were compared without spin–orbit coupling, which is strong on Os, and can change which is lowest.", "r²SCAN can choose the wrong magnetic order, or give one to a crystal that really has none."], "caution": "The crystal's structure or ground state is in some doubt; see the notes after the results.", "values": {"is_altermagnet": false, "largest_spin_moment_within_a_sphere_μB": 0.48}, "structure": {"cell": {"a": 12.936, "b": 5.755, "c": 4.235, "beta": 103.35}, "sites": [["Sr", "4i", 0.1635, 0, 0.2053], ["Os", "4i", 0.4369, 0, 0.2723], ["O", "4g", 0, 0.2832, 0], ["O", "8j", 0.1603, 0.2683, 0.6931]], "relaxed_in": "r²SCAN", "starting_structure": "a calculated one from the Alexandria database"}, "ground_state": {"method": "r²SCAN", "program": "dft", "energy_above_hull_meV_per_atom": 2, "magnetic_order": "antiferromagnetic"}, "notes_on_the_results": {"notes": ["In the calculated order, spins are opposed in all of the Os–Os pairs at 2.22 Å and in all at 3.12 Å. The real crystal's pattern can be another.", "It isn't an altermagnet, since a translation takes one spin's atoms to the other's, which makes the two spins' bands the same at every k-point. None of the orders that were searched is one.", "The remaining notes are on the crystal's structure and ground state.", "Without a U, the gap in r²SCAN of a compound with moments on an open d shell can be several times too narrow."]}}